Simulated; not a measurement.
{"formula": "NbSi2", "space_group": "P6_222", "property": "relaxed structure and ground state", "method": {"name": "vdW-DF2", "program": "VASP 6.6.1", "in_general": "The crystal is relaxed with density functional theory in VASP, a plane-wave PAW code, using vdW-DF2, a nonlocal van der Waals functional, with spin. DFT starts from a learned potential's guess (PET-MAD or PET-OMat) where that lies near the starting structure, and from the starting structure too where the guess goes far. A few collinear magnetic orders are tried wherever a moment survives, and the relaxation keeps the starting symmetry unless such an order lowers it. All this is at 0 K, for perfectly ordered crystals, without zero-point energy, spin–orbit coupling or a Hubbard U. VASP gives the energies, forces and stresses, and our own optimiser moves the atoms and the cell, with the stress corrected for the finite cutoff."}, "values": {"volume_Å3_per_atom": 15.68, "density_g_per_cm3": 5.26, "formation_energy_eV_per_atom": -0.134, "band_gap_eV": 0.0, "magnetic_order": "none"}, "structure": {"cell": {"a": 4.932, "c": 6.702}, "sites": [["Nb", "3c", 0.5, 0, 0], ["Si", "6i", 0.1585, 0.317, 0]], "relaxed_in": "vdW-DF2", "starting_structure": "a measured one from the Crystallography Open Database", "before_relaxation": {"space_group": "P6_222", "cell": {"a": 4.797, "c": 6.592}, "sites": [["Nb", "3c", 0.5, 0, 0], ["Si", "6i", 0.1593, 0.3186, 0]]}}, "measured": ["Measured at an unlisted temperature: a = 4.797 Å and c = 6.592 Å (Materials Research Society Symposia Proceedings 646 N4.3.1, 2001; COD 1532204). The relaxed volume is 7.5% larger. In the measured cell, the relaxed fractional coordinates put every atom within 0.01 Å of its measured place."], "notes_on_the_results": {"notes": ["Relaxed NbSi₂: space group P6_222, 9 atoms in the primitive cell, 15.68 Å³ per atom, 5.26 g/cm³", "Neighbours: Nb has 10 Si (4 at 2.67, 4 at 2.81 and 2 at 2.92 Å) and 4 Nb at 3.33 Å. Si has 5 Si (2 at 2.61, 1 at 2.71 and 2 at 2.92 Å) and 5 Nb (2 at 2.67, 2 at 2.81 and 1 at 2.92 Å).", "Formation energy: −0.134 eV per atom, from bcc Nb (space group Im-3m) and Si (space group Fd-3m).", "Magnetism: no moments. No lower state came from starting with parallel spins.", "Band gap (vdW-DF2): none, so it is a metal. The density of states at the Fermi level, averaged over about 0.1 eV, is 0.41 per eV per atom."]}, "run_times": {"this_calculation": ["VASP, vdW-DF2 single point, 4 runs (9 atoms): from 22 s (245 k-points, light settings) to 39 s (245 k-points, spin-polarised, light settings) on 16 vCPUs (AMD EPYC), summing to 2.0 min.", "The learned potential PET-OMat, finite-difference Hessian to precondition DFT's relaxation (9 atoms): 9 s on 4 vCPUs (AMD EPYC).", "VASP, vdW-DF2 relaxation (9 atoms, 180 k-points, 4 steps): 96 s on 16 vCPUs (AMD EPYC).", "VASP, vdW-DF2 single point with band energies (9 atoms, 384 k-points, bands at 100 k-points): 1.7 min on 16 vCPUs (AMD EPYC).", "Together these used 85 vCPU-minutes."]}}